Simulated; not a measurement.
{"formula": "LaSi", "space_group": "Pnma", "property": "a calculation that gave no result", "of": "the formation energy and the cohesive energy", "method": {"name": "the RPA on formation and cohesion, starting from the crystal as relaxed in r²SCAN", "program": "VASP 6.6.1", "in_general": "Exact exchange plus correlation in the random-phase approximation (RPA), on r²SCAN's orbitals, for the relaxed crystal, its elements and most free atoms, without vibrations. It takes metals and magnets. In our tests it missed 41 measured formation enthalpies by 0.05 eV per atom on average, and r²SCAN by 0.07. Twelve light insulators' cohesive energies were 0.1 to 0.4 eV per atom below the measurements in Goldzak et al. (2022). VASP gives the exchange and correlation energies. In a second check, our DFT code repeats them for the crystal and most elements, but no free atom. Our own scripts combine and extrapolate runs with several cutoffs, k-meshes, boxes and frozen cores."}, "notes": ["Its times may leave out other runs that it had begun."], "structure": {"cell": {"a": 8.463, "b": 4.026, "c": 6.082}, "sites": [["La", "4c", 0.18, 0.25, 0.1142], ["Si", "4c", 0.0316, 0.25, 0.6138]], "relaxed_in": "r²SCAN", "starting_structure": "a measured one from the Crystallography Open Database"}, "notes_on_the_results": {"notes": ["Started afresh, as the RPA's runs are, r²SCAN didn't reach the state that it was relaxed in. It changed one La atom's moment from 0.2 to 0.0 μB and the cell's net moment from 1.8 to 0.0 μB."]}, "run_times": {"this_calculation": ["Choice of k-meshes: 1 s on 4 vCPUs (AMD EPYC).", "VASP, r²SCAN ground state, 2 runs (8 atoms, spin-polarised): 86 s (8 k-points) and 29 min (1,296 k-points) on 16 vCPUs (AMD EPYC).", "Together these used 8.1 vCPU-hours."]}}